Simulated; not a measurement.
{"formula": "La3S4", "space_group": "I-43d", "property": "a first look at the mean thermal expansion and, from orthorhombic up, each axis's", "method": {"name": "quasi-harmonic phonons in a learned potential, starting from the crystal as relaxed in r²SCAN", "program": "the learned potential PET-OMat", "settings": {"potential": "PET-OMat"}, "run_in": "PET-OMat", "by_quantity": ["bulk modulus: PET-OMat, Reuss's bound at 300 K, on a structure that the potential relaxed and DFT didn't", "Grüneisen parameter, linear thermal expansion: PET-OMat, quasi-harmonic to first order, on a structure that the potential relaxed and DFT didn't, at 300 K", "heat capacity: PET-OMat, quasi-harmonic to first order, at constant pressure, on a structure that the potential relaxed and DFT didn't, at 300 K", "mean linear thermal expansion: PET-OMat, quasi-harmonic to first order, on a structure that the potential relaxed and DFT didn't"], "in_general": "The potential, not DFT, relaxes the crystal, whose phonons are calculated with it pulled and pushed. Grüneisen's relation gives the expansion, at the volume of 0 K. A potential's phonons can change erratically with strain. Which axis expands most is often wrong. The potential gives the forces and stresses. Our own scripts relax the crystal and take its compliance and force constants by finite differences, phonopy interpolates those, and the scripts sum over the modes.", "caveats": ["This first-order formula was chosen here over the full quasi-harmonic one because it matched measured expansions better, and this crystal may have been among those compared."]}, "notes": ["Thermal expansion, quasi-harmonic to first order, in the learned potential PET-OMat, which learned PBE. The potential itself relaxed the crystal, to 23.85 Å³ per atom, and every value here is for that structure, which DFT didn't relax. The phonons are on a dense mesh, with the crystal pulled and pushed a little. It leaves out electrons, spins, defects, melting and other changes of phase, and any anharmonicity beyond the modes' shift with strain."], "values": {"mean_linear_thermal_expansion_at_300_K_by_a_learned_potential_in_10⁻⁶/K": 17.7, "mean_linear_thermal_expansion_from_300_to_1000_K_by_a_learned_potential_in_10⁻⁶/K": 18.3, "mean_Grüneisen_parameter_at_300_K_by_a_learned_potential": 2.34, "thermal_pressure_coefficient_at_300_K_by_a_learned_potential_in_MPa/K": 3.83, "Reuss_bulk_modulus_at_300_K_by_a_learned_potential_in_GPa": "70.4 (and 72.9 at 0 K without vibrations)", "heat_capacity_at_constant_pressure_at_300_K_by_a_learned_potential_in_J/(K·mol_of_atoms)": 24.5, "thermal_expansion_along_a_at_300_K_by_a_learned_potential_in_10⁻⁶/K": 17.7, "thermal_expansion_along_b_at_300_K_by_a_learned_potential_in_10⁻⁶/K": 17.7, "thermal_expansion_along_c_at_300_K_by_a_learned_potential_in_10⁻⁶/K": 17.7}, "structure": {"cell": {"a": 8.758}, "sites": [["La", "12a", 0.375, 0, 0.25], ["S", "16c", 0.0746, 0.0746, 0.0746]], "relaxed_in": "r²SCAN", "starting_structure": "a measured one from the Crystallography Open Database"}, "notes_on_the_results": {"notes": ["At 300 K the mean linear coefficient is 17.7 × 10⁻⁶/K. The mean coefficient is 13.2 at 100 K, 16.8 at 200 K, 18.0 at 400 K, 18.2 at 500 K, 18.3 at 700 K and 18.4 at 1000 K, and averages 18.3 from 300 to 1000 K. The modes and the stiffness are kept as at 0 K, so a real crystal's coefficient usually rises further when hot.", "At 300 K the coefficient is the mean Grüneisen parameter, 2.34, times the heat capacity, 1.64 J/(K cm³), over three times the bulk modulus, 72.1 GPa by Reuss's bound, all at the volume that zero-point motion gives at 0 K. The first two multiply to the thermal pressure coefficient, by which the pressure rises at fixed volume: 3.83 MPa/K.", "The lowest third of the modes, at 77 cm⁻¹ on average and with 91% of their kinetic energy on La, have a Grüneisen parameter of 3.09, and add 8.1 × 10⁻⁶/K to the mean coefficient. For the middle third (156 cm⁻¹ on average, 66% on S, which may mix unlike modes) those are 2.16 and 5.5, and for the highest (230 cm⁻¹, 96% on S) 1.70 and 4.1.", "Zero-point motion changes the static crystal's volume by +0.55%, and warming to 300 K by a further +1.20%. That takes the bulk modulus from the static crystal's 72.9 GPa to 70.4. The heat capacity at 300 K is 23.7 J/(K·mol of atoms) at constant volume, and 24.5 at constant pressure."]}, "run_times": {"this_calculation": ["The learned potential PET-OMat, relaxation (14 atoms): 9 s on 4 vCPUs (AMD EPYC).", "The learned potential PET-OMat, relaxation, and quasi-harmonic phonons in supercells (14-atom unit cell): 80 s on 4 vCPUs (AMD EPYC).", "Together these used 5.9 vCPU-minutes."]}}